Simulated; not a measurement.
{"formula": "Cu3S2", "space_group": "P-42_1m", "property": "relaxed structure and formation energy", "method": {"name": "r²SCAN", "program": "dft", "known_error": "On compounds other than oxides and halides in our tests, it missed measured formation enthalpies by 0.06 eV per atom and volumes by 1.6% on average. Its competing phases and elements may have used any of our builds. Put on one zero, their energies agreed within 0.13 meV per atom in nine of ten, but about one magnetic run in fifty ended in another state."}, "notes": ["A learned potential took the relaxation's first steps, and DFT finished it. No distortion of lower symmetry was looked for, except any that an order of spins or orbitals brings, so the crystal may be unstable against one.", "The hull is built from a list of measured and predicted phases of these elements, in the same method. Most of those were relaxed by a learned potential and then loosely by DFT, which in a few left the potential's cell as it was.", "In our tests the cohesive energies of 22 transition metals missed by 0.4 eV per atom on average, and a compound carries its elements' errors in proportion.", "The states at the Fermi level are averaged over about 0.1 eV.", "A label such as Cu1 counts that element's sites, in the structure's order.", "The formation energy is relative to fcc Cu and orthorhombic S₈."], "caution": "Some of these results are doubtful; see the notes after them.", "structure": {"cell": {"a": 6.163, "c": 4.029}, "sites": [["Cu", "2a", 0, 0, 0], ["Cu", "4e", 0.1466, 0.6466, 0.2631], ["S", "4e", 0.276, 0.776, 0.7527]], "relaxed_in": "r²SCAN", "before_relaxation": {"source": "a calculated one from the Alexandria database", "space_group": "P-42_1m", "cell": {"a": 6.211, "c": 4.058}, "sites": [["Cu", "2a", 0, 0, 0], ["Cu", "4e", 0.1469, 0.6469, 0.2628], ["S", "4e", 0.2766, 0.7766, 0.7516]]}}, "values": {"formation_energy_eV_per_atom": -0.267, "energy_above_hull_meV_per_atom": 0, "cohesive_energy_eV_per_atom": 3.79, "band_gap_eV": 0.0, "states_at_fermi_level_per_eV_per_atom": 0.66, "unenhanced_sommerfeld_coefficient_mJ_per_K2_per_mol_of_atoms": 1.55, "density_g_per_cm3": 5.53, "volume_Å3_per_atom": 15.3, "magnetic_order": "ferromagnetic", "kind_of_order_is_decided_in_this_method": false, "net_moment_μB_per_formula_unit": 0.66, "dimensions_of_bonding": 3, "is_polar": false, "nearest_neighbours_Å": {"Cu–S": 2.27}, "neighbours": {"Cu1": "4 S at 2.41 Å and 4 Cu at 2.59 Å", "Cu2": "4 S (1 at 2.27, 2 at 2.33 and 1 at 2.35 Å) and 3 Cu (1 at 2.56 and 2 at 2.59 Å) [CuS₄ tetrahedron, angles 104 to 121°]", "S": "6 Cu at 2.27 to 2.41 Å"}, "lowest_mixture_of_other_formulas": [{"formula": "Cu7S4", "space_group": "Pnma", "share_of_atoms": 0.55, "formation_energy_eV_per_atom": -0.237, "structure_is_from": "the Materials Project"}, {"formula": "Cu5S4", "space_group": "I-42m", "share_of_atoms": 0.45, "formation_energy_eV_per_atom": -0.273, "structure_is_from": "Alexandria"}], "energy_above_that_mixture_meV_per_atom": -14}, "notes_on_the_results": {"notes": ["Through its 4 S, Cu1 shares edges with 4 Cu, and corners with 12 Cu (Cu–S–Cu 108 to 130°). Through its 4 S, Cu2 shares edges with 3 Cu, and corners with 14 Cu (Cu–S–Cu 108 to 126°).", "Another structure of this formula, one built by analogy with a form of Cu₃Te₂, in space group P4mm, lies 101 meV per atom above the crystal.", "The relaxed crystal is itself among the listed phases, one built by analogy with a form of Cu₃Se₂.", "The magnetic order is undecided, since a rougher run with opposed spins, which are slight within the atomic spheres, ended near or below parallel spins and wasn't followed up. DFT often gives a metal weak moments that the real one lacks, so this one's may not be real."]}, "run_times": {"relaxation_and_ground_state": ["The learned potential PET-MAD, first guess at the structure, which DFT may not use (10 atoms): 16 s on 4 vCPUs (AMD EPYC).", "r²SCAN single point, 13 runs (10 atoms): from 17 s (54 k-points, spin-polarised) to 61 s (175 k-points, spin-polarised, light settings) on 4 vCPUs (AMD EPYC), summing to 7.2 min.", "r²SCAN single point, 7 runs (spin-polarised): from 16 s (20 atoms, 150 k-points, light settings) to 2.4 min (40 atoms, 90 k-points, light settings) on 16 vCPUs (AMD EPYC), summing to 6.7 min.", "r²SCAN relaxation (10 atoms, 250 k-points, spin-polarised, 5 steps): 16 s on 16 vCPUs (AMD EPYC).", "r²SCAN single point (20 atoms, 150 k-points, spin-polarised, light settings): 39 s on 16 vCPUs (AMD EPYC).", "r²SCAN single point with band energies (10 atoms, 588 k-points, bands at 153 k-points, spin-polarised): 35 s on 16 vCPUs (AMD EPYC).", "Together these used 2.7 vCPU-hours."]}}